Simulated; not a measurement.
{"formula": "GeN4H10F6", "space_group": "P2_1/c", "property": "band gap", "method": {"name": "HSE06, without phonons or spin–orbit coupling, but for the values that name the coupling", "program": "dft", "known_error": "In our tests on crystals of molecules or rare-gas atoms, HSE06's gap was 2 to 4.6 eV narrower than our G₀W₀'s and 3.8 narrower than one measured band gap, though 0.3 above one edge of absorption."}, "structure": {"cell": {"a": 5.869, "b": 5.096, "c": 11.541, "beta": 110.27}, "sites": [["Ge", "2a", 0, 0, 0], ["N", "4e", 0.3108, 0.0994, 0.7779], ["N", "4e", 0.4102, 0.1618, 0.3419], ["H", "4e", 0.1563, 0.1427, 0.7048], ["H", "4e", 0.2672, 0.5348, 0.3332], ["H", "4e", 0.2776, 0.0798, 0.3683], ["H", "4e", 0.4344, 0.0143, 0.7405], ["H", "4e", 0.4546, 0.7171, 0.0792], ["F", "4e", 0.0787, 0.6953, 0.6376], ["F", "4e", 0.1234, 0.7487, 0.4232], ["F", "4e", 0.2934, 0.152, 0.0565]], "relaxed_in": "r²SCAN+rVV10", "starting_structure": "a calculated one from the Materials Project"}, "values": {"band_gap_eV": 6.99, "gap_type": "direct", "valence_top_at": "Γ", "conduction_bottom_at": "Γ", "least_direct_gap_eV": 6.99, "band_gap_with_spin_orbit_eV": 6.99}, "ground_state": {"method": "r²SCAN+rVV10", "program": "dft", "energy_above_hull_meV_per_atom": 128, "band_gap_eV": 5.69, "magnetic_order": "none"}, "notes_on_the_results": {"notes": ["Spin–orbit coupling doesn't change the gap in r²SCAN on this structure, and so is taken not to change HSE06's."]}, "run_times": {"this_property": ["HSE06 single point with band energies (42 atoms, 18 k-points, bands at 6 k-points): 21 s on 16 vCPUs (Intel Xeon).", "r²SCAN single point (42 atoms, 32 k-points): 15 s on 4 vCPUs (AMD EPYC).", "r²SCAN single point (42 atoms, 140 k-points): 11 s on 16 vCPUs (AMD EPYC).", "r²SCAN single point with band energies, 2 runs (42 atoms, 32 k-points): 9 s (bands at 11 k-points) and 11 s (bands at 71 k-points) on 16 vCPUs.", "r²SCAN+SOC single point with band energies (42 atoms, 32 k-points, with a search for the band edges over many further k-points): 14 s on 16 vCPUs (AMD EPYC).", "Together these used 19 vCPU-minutes.", "Of these, the runs added for a study of the band edges with spin–orbit coupling (methods run: r²SCAN, r²SCAN+SOC) used 13 vCPU-minutes.", "A calculation may also rest on runs that weren't added for it."]}}